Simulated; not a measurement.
{"formula": "K2PaSbO6", "space_group": "P4/mmm", "property": "refractive index and optical absorption", "method": {"name": "r²SCAN by independent particles, moved to HSE06's gap, without excitons, local fields, phonons or spin–orbit coupling", "program": "dft", "known_error": "In our tests on 54 crystals with direct gaps over 1.2 eV, it missed the refractive index measured below the gap by 3% on average, while Abbe numbers were about a quarter too high, and absorption near the edge was often only half the measured."}, "notes": ["If p, d or f levels of Pa and Sb form a band edge, spin–orbit coupling mixes them, which can brighten a weak or forbidden transition, though not one that parity forbids. r²SCAN misplaces the f levels of Pa, so the transitions from or to them are unreliable.", "The onsets share the error of HSE06's gap. In our three tests on gaps that end in an empty f level, HSE06 without spin–orbit coupling lay 0 to 1.1 eV above the measured optical gap.", "The remaining notes are on the crystal's structure and ground state.", "Few compounds of Pa have been made, so a missing competing phase is likelier than usual.", "Where empty 5f levels set the gap, that in r²SCAN can be far narrower than a hybrid functional's, and we haven't tested it against measurement."], "caution": "Some of these results are doubtful; see the notes after them.", "structure": {"cell": {"a": 5.878, "c": 4.198}, "sites": [["K", "2e", 0, 0.5, 0.5], ["Pa", "1a", 0, 0, 0], ["Sb", "1c", 0.5, 0.5, 0], ["O", "1b", 0, 0, 0.5], ["O", "1d", 0.5, 0.5, 0.5], ["O", "4j", 0.2615, 0.2615, 0]], "relaxed_in": "r²SCAN", "starting_structure": "a calculated one from the Alexandria database"}, "values": {"refractive_index_at_long_wavelengths": 1.94, "electronic_permittivity": 3.74, "refractive_index_at_589_nm": 1.98, "birefringence_at_long_wavelengths": 0.005, "birefringence_at_589_nm": 0.003, "abbe_number": 32, "onset_of_direct_absorption_at_1_per_μm_eV": 4.76, "onset_above_band_gap_eV": 0.76, "onset_of_direct_absorption_at_10_per_μm_eV": 4.88, "direct_absorption_at_589_nm_per_μm": 0, "efficiency_of_an_ideal_solar_cell_0.5_μm_thick_by_direct_absorption_percent": 0.0}, "ground_state": {"method": "r²SCAN", "program": "dft", "energy_above_hull_meV_per_atom": 49, "magnetic_order": "none"}, "notes_on_the_results": {"notes": ["Every transition is moved up by 1.19 eV, which makes the least direct gap 4.43 eV, as in HSE06. The band gap in HSE06 is 4.00 eV, and without phonons nothing is absorbed between the two.", "The transition across r²SCAN's least direct gap, at Z, is forbidden or nearly so: its Kane energy 2|p|²/m is under 0.01 eV. The first transition at that point whose mean Kane energy is 1 eV or more lies 0.72 eV higher.", "Direct absorption that is under 1 per μm, but can still matter in a thick piece, begins at the least direct gap of 4.43 eV.", "The polarisations' onsets lie close together: their spread, from where one reaches 1 per μm to where all do, is 0.07 eV.", "Up to 11 eV, the mean ε₂, smoothed by 0.1 eV, has peaks of 2.7 at 5.0 eV, 3.8 at 7.7 eV, 3.9 at 8.5 eV and 4.0 at 9.9 eV.", "Spin–orbit coupling, which is left out, narrows the least direct gap by 0.27 eV, and may move the onsets by as much.", "The remaining notes are on the crystal's structure and ground state.", "The crystal lies 49 meV per atom above another structure of this formula, one from our own calculations in space group Fm-3m."]}, "run_times": {"this_property": ["HSE06 single point with band energies (10 atoms, 64 k-points, bands at 2 k-points): 22 s on 16 vCPUs (AMD EPYC).", "r²SCAN single point with independent-particle optics (10 atoms, 175 k-points, 85 bands, k·p interpolation between the k-points): 64 s on 4 vCPUs (Intel Xeon).", "r²SCAN single point with independent-particle optics (10 atoms, 175 k-points, 1 k-point for the optics, 29 empty bands): 20 s on 4 vCPUs (Intel Xeon).", "Together these used 11 vCPU-minutes."]}}